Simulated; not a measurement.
{"formula": "MgCo3O6", "space_group": "C2", "property": "altermagnetism and spin splitting", "method": {"name": "r²SCAN+U (U = 2.3 eV on Co)", "program": "dft", "known_error": "Its classing of a given order agreed with a second analysis for all 137 antiferromagnets in our tests, so it is as sure as the calculated order and structure."}, "notes": ["These values belong to the calculated collinear order, which may well not be the real one, and another order would have others.", "The remaining notes are on the crystal's structure and ground state.", "The crystal's structure is within 0.1 Å of space group C2/m.", "In our tests on oxides, the gap in r²SCAN with a U missed measured ones by 0.5 eV on average, and was about as often too wide as too narrow.", "r²SCAN+U can choose the wrong magnetic order, or give one to a crystal that really has none.", "With a U, an order of the d orbitals can distort a crystal far more than it really does."], "structure": {"cell": {"a": 4.841, "b": 8.362, "c": 5.109, "beta": 108.83}, "sites": [["Mg", "2a", 0, 0, 0], ["Co", "2b", 0, 0.1721, 0.5], ["Co", "2b", 0, 0.5031, 0.5], ["Co", "2b", 0, 0.8347, 0.5], ["O", "4c", 0.225, 0.0052, 0.7052], ["O", "4c", 0.2397, 0.3395, 0.7062], ["O", "4c", 0.2459, 0.6656, 0.7066]], "relaxed_in": "r²SCAN+U (U = 2.3 eV on Co)", "starting_structure": "a calculated one, made by putting other elements into a structure from the Materials Project or the Crystallography Open Database and relaxing it with the learned potential PET-OMat"}, "values": {"is_altermagnet": false, "largest_spin_moment_within_a_sphere_μB": 1.04}, "ground_state": {"method": "r²SCAN+U", "program": "dft", "energy_above_hull_meV_per_atom": 69, "magnetic_order": "antiferromagnetic"}, "notes_on_the_results": {"notes": ["In the calculated order, spins are opposed in 2/3 of the Co1–Co1 pairs at 4.83 Å and in all at 5.11 Å. An element's sites are numbered as they come in the structure. The real crystal's pattern can be another.", "It isn't an altermagnet, since a translation takes one spin's atoms to the other's, which makes the two spins' bands the same at every k-point. None of the orders that were searched is one.", "The remaining notes are on the crystal's structure and ground state.", "The crystal's relaxation began in space group C2/m with 10 atoms in the primitive cell, and didn't keep that symmetry."]}}